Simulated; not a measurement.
{"formula": "Ba3Ca2", "space_group": "Cmcm", "property": "plasma frequency and Fermi velocity", "method": {"name": "r²SCAN", "program": "The DFT code and BoltzTraP2 26.3.1", "known_error": "In our tests on 28 metals, its plasma frequencies missed the measured ones by 13% in the median and were mostly too high, most of all in the magnets Fe and FeSn, at 1.7 and 2.6 times the measured."}, "notes": ["BoltzTraP2 interpolated the bands from 9140 irreducible k-points. The sums over the Fermi surface are at 300 K, without spin–orbit coupling. The plasma frequency is Drude's, unscreened. All electrons are taken to have one mean free path λ, which isn't calculated. Correlations that make electrons heavier are left out.", "These are the figures of the magnetic order that is given, and can change much with that order."], "caution": "The crystal's structure or ground state is in some doubt; see the notes after the results.", "values": {"plasma_frequency_eV": 1.06, "rms_fermi_velocity_1e5_m_per_s": 2.19, "resistivity_times_mean_free_path_1e-16_ohm_m2": 110, "lowest_plasma_frequency_eV": 0.64, "highest_plasma_frequency_eV": 1.59, "resistivity_times_mean_free_path_along_best_axis_1e-16_ohm_m2": 52.7, "resistivity_times_mean_free_path_along_worst_axis_1e-16_ohm_m2": 256}, "structure": {"cell": {"a": 21.686, "b": 7.525, "c": 6.908}, "sites": [["Ba", "4c", 0, 0.1704, 0.25], ["Ba", "8g", 0.1965, 0.1737, 0.25], ["Ca", "8g", 0.0975, 0.6569, 0.25]], "relaxed_in": "r²SCAN", "starting_structure": "a calculated one from the Alexandria database"}, "ground_state": {"method": "r²SCAN", "program": "dft", "energy_above_hull_meV_per_atom": 0, "magnetic_order": "ferromagnetic"}, "notes_on_the_results": {"notes": ["The plasma frequency is 1.59 eV along c, 0.66 along b and 0.64 along a, with a root mean square of 1.06.", "The resistivity times λ is 52.7 × 10⁻¹⁶ Ω m² along c, 225 along a and 256 along b, with a harmonic mean of 110.", "The mean plasma frequency is 0.95 eV for the majority spin and 0.46 eV for the minority spin, which add in squares. In these sums the two spins have 0.33 and 0.18 states per eV and atom, with root-mean-square velocities of 2.46 and 1.60 × 10⁵ m/s. With one relaxation time, the current's spin polarisation is 62%, in favour of the majority spin.", "The remaining notes are on the crystal's structure and ground state.", "DFT often gives a metal weak moments that the real one lacks, so this one's may not be real."]}, "run_times": {"this_property": ["r²SCAN single point with band energies, 25 runs (10 atoms, 200 k-points, spin-polarised): from 47 s (bands at 33 k-points) to 2.5 min (bands at 1,016 k-points) on 16 vCPUs (AMD EPYC), summing to 40 min.", "BoltzTraP2, band interpolation and Boltzmann transport, 5 runs (10 atoms, 20 bands): from 3 s (33 irreducible k-points) to 11 s (1,210 irreducible k-points) on 4 vCPUs (AMD EPYC), summing to 26 s.", "BoltzTraP2, band interpolation and Boltzmann transport, 2 runs (10 atoms, 20 bands): 65 s (3,500 irreducible k-points) and 4.4 min (9,140 irreducible k-points) on 32 vCPUs (AMD EPYC).", "Together these used 14 vCPU-hours."]}}